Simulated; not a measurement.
{"formula": "RbYSi2O6", "space_group": "C2/c", "property": "electric field gradients and quadrupole couplings", "method": {"name": "r²SCAN", "program": "dft", "known_error": "In our tests on 74 crystals, 83 quadrupole couplings of various elements lay typically 10% from the measured ones, and within 25% four times in five, though small ones can be far off."}, "notes": ["The gradients are for atoms at rest. Vzz is the tensor's principal value of largest size. A coupling is the size of eQVzz/h, for the isotope's tabulated quadrupole moment Q (Stone, IAEA, INDC(NDS)-0833, 2021). A site's number counts its element's sites in the structure's order.", "The remaining notes are on the crystal's structure and ground state.", "The gap in r²SCAN is typically 20 to 30% too narrow, by our tests."], "structure": {"cell": {"a": 10.26, "b": 9.922, "c": 5.44, "beta": 101.5}, "sites": [["Rb", "4e", 0, 0.1808, 0.25], ["Y", "4e", 0, 0.616, 0.25], ["Si", "8f", 0.2202, 0.0812, 0.7966], ["O", "8f", 0.1186, 0.4322, 0.1388], ["O", "8f", 0.1523, 0.2265, 0.7473], ["O", "8f", 0.168, 0.0084, 0.0354]], "relaxed_in": "r²SCAN", "starting_structure": "a calculated one from the Alexandria database"}, "values": {"sites": {"Rb": {"Vzz_1e21_V_per_m2": 3.65, "asymmetry": 0.5, "Vzz_axis": "at 85° to its shortest bond (to O)", "isotope": "87Rb", "quadrupole_coupling_size_MHz": 11.8, "highest_NQR_line_MHz": 6.13}, "Y": {"Vzz_1e21_V_per_m2": 11.7, "asymmetry": 0.17}, "Si": {"Vzz_1e21_V_per_m2": -4.18, "asymmetry": 0.09}, "O1": {"Vzz_1e21_V_per_m2": 5.21, "asymmetry": 0.22, "isotope": "17O", "quadrupole_coupling_size_MHz": 3.22, "highest_NQR_line_MHz": 0.958}, "O2": {"Vzz_1e21_V_per_m2": 5.3, "asymmetry": 0.35, "isotope": "17O", "quadrupole_coupling_size_MHz": 3.28, "highest_NQR_line_MHz": 0.962}, "O3": {"Vzz_1e21_V_per_m2": 9.56, "asymmetry": 0.11, "isotope": "17O", "quadrupole_coupling_size_MHz": 5.92, "highest_NQR_line_MHz": 1.77}}}, "ground_state": {"method": "r²SCAN", "program": "dft", "energy_above_hull_meV_per_atom": 22, "magnetic_order": "none"}, "run_times": {"this_property": ["r²SCAN single point with electric field gradients (20 atoms, 144 k-points): 7 s on 16 vCPUs (Intel Xeon)."]}}